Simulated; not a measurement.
{"formula": "Sr2ZnMoO6", "space_group": "Fm-3m", "property": "Seebeck coefficient against doping and temperature", "of": {"carriers": "holes"}, "method": {"name": "Boltzmann equation at a constant relaxation time, on HSE06's bands with spin–orbit coupling, as our own script fitted them to its levels and r²SCAN's", "program": "The DFT code and BoltzTraP2 26.3.1", "known_error": "In our only tests with gaps over 1 eV in r²SCAN, on three oxides and TiCoSb, whose gaps reach 2.2 eV, it fell short of all 14 measured coefficients, typically by a third."}, "notes": ["BoltzTraP2 interpolated the bands from 159 k-points that symmetry leaves distinct, and misses further points near the edges by about 2 meV.", "Each mass is that of one parabolic band with as many holes and the same conductivity or Seebeck coefficient.", "While one sign of carrier conducts, the coefficient depends on how the relaxation time changes with energy, and not on its length. The second set of values has scattering in proportion to the density of states, which in doped crystals missed measurements by more, nearly always falling short, and sometimes had the wrong sign.", "Doping only moves the Fermi level in the static crystal's bands, which is crude at 10²¹ per cm³. Phonon drag and polarons are left out, and whether the crystal can be so doped or so heated isn't calculated.", "The remaining notes are on the crystal's structure and ground state.", "A real form can lie above another if it is made at high pressure or temperature. DFT can also misrank two forms, as r²SCAN puts rutile above anatase, and hcp Co above bcc.", "The gap in r²SCAN is typically 20 to 30% too narrow, by our tests."], "caution": "Some of these results are doubtful; see the notes after them.", "values": {"net_doping_per_cm3": [1e+18, 1e+19, 1e+20, 1e+21], "seebeck_coefficient_microvolt_per_K": {"300 K": [734, 536, 339, 151], "600 K": [810, 611, 413, 218], "900 K": [851, 652, 454, 258]}, "seebeck_coefficient_with_scattering_by_density_of_states_microvolt_per_K": {"300 K": [645, 448, 262, 110], "600 K": [755, 557, 360, 173], "900 K": [808, 610, 412, 218]}, "conductivity_over_relaxation_time_1e18_per_ohm_m_s": {"300 K": [0.032, 0.32, 3.2, 31], "600 K": [0.027, 0.27, 2.7, 26], "900 K": [0.023, 0.23, 2.3, 22]}, "fermi_level_below_the_valence_band_top_eV": {"300 K": [-0.14, -0.08, -0.02, 0.05], "600 K": [-0.36, -0.24, -0.12, 0.01], "900 K": [-0.59, -0.41, -0.23, -0.04]}, "conductivity_mass_in_electron_masses": {"300 K": [0.89, 0.89, 0.89, 0.92], "600 K": [1.0, 1.0, 1.0, 1.1], "900 K": [1.2, 1.2, 1.2, 1.3]}, "seebeck_mass_in_electron_masses": {"300 K": [6.4, 6.5, 6.5, 6.2], "600 K": [5.8, 5.8, 5.8, 5.6], "900 K": [5.3, 5.3, 5.3, 5.2]}, "highest_power_factor_over_relaxation_time_1e10_W_per_m_K2_s": {"300 K": 70, "600 K": 120, "900 K": 150}, "doping_at_that_power_factor_per_cm3": {"300 K": 9e+20, "600 K": 1e+21, "900 K": 1e+21}, "seebeck_coefficient_at_that_power_factor_microvolt_per_K": {"300 K": 157, "600 K": 218, "900 K": 258}, "gap_of_these_bands_eV": 3.51}, "structure": {"cell": {"a": 7.927}, "sites": [["Sr", "8c", 0.25, 0.25, 0.25], ["Zn", "4a", 0, 0, 0], ["Mo", "4b", 0.5, 0.5, 0.5], ["O", "24e", 0.2594, 0, 0]], "relaxed_in": "r²SCAN", "starting_structure": "a calculated one from the Materials Project"}, "ground_state": {"method": "r²SCAN", "program": "dft", "energy_above_hull_meV_per_atom": 13, "magnetic_order": "none"}, "notes_on_the_results": {"notes": ["The bands are r²SCAN's, corrected by a fit to HSE06's own levels at 38 k-points. Near the edges the fit misses a point that is left out of it by about 7 meV, on average.", "The bands have a gap of 3.51 eV, against a gap of 2.35 eV in r²SCAN with spin–orbit coupling.", "Within 0.3 eV of their top, the valence bands have maxima at L (4 valleys), at L (4 valleys, 0.06 eV lower), at Γ (one valley, shared by 2 bands, 0.09 eV lower) and at Γ (one valley, 0.11 eV lower). Valleys with a barrier of under 15 meV between them count as one.", "The highest power factor is sought among the dopings of 10¹⁷ to 10²¹ per cm³ that give the coefficient the carriers' own sign, and leave the Fermi level within 0.5 eV of the gap. At 600 and 900 K it is still rising at one of those limits.", "The remaining notes are on the crystal's structure and ground state.", "Another structure of this formula, a measured one (COD 1563082) in space group I4/m, lies 11 meV per atom below the crystal."]}, "run_times": {"this_property": ["r²SCAN+SOC single point with band energies, 3 runs (10 atoms, 4×4×4 k-mesh): from 15 s (bands at 8 k-points) to 21 s (bands at 17 k-points) on 4 vCPUs (Intel Xeon), summing to 54 s.", "r²SCAN+SOC single point with band energies, 2 runs (10 atoms, 4×4×4 k-mesh): 17 s (bands at 98 k-points) and 24 s (bands at 105 k-points) on 16 vCPUs (Intel Xeon).", "Gaussian-process model of a hybrid's correction to the bands, 3 runs: 2 s each on 4 vCPUs (AMD EPYC), summing to 6 s.", "HSE06+SOC single point with band energies, 2 runs (10 atoms, 4×4×4 k-mesh, light settings): 32 s (bands at 18 k-points) and 69 s (bands at 12 k-points) on 16 vCPUs.", "BoltzTraP2, band interpolation and Boltzmann transport (10 atoms, 9 bands, 159 irreducible k-points): 6 s on 4 vCPUs (AMD EPYC).", "BoltzTraP2, band interpolation and search for valleys (10 atoms, 9 bands, 159 irreducible k-points): 3 s on 4 vCPUs (AMD EPYC).", "Together these used 42 vCPU-minutes."]}}